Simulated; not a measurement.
{"formula": "Y2InSe", "space_group": "R-3m", "property": "plasma frequency and Fermi velocity", "method": {"name": "r²SCAN+rVV10", "program": "The DFT code and BoltzTraP2 26.3.1", "known_error": "In our tests on 28 metals, its plasma frequencies missed the measured ones by 13% in the median and were mostly too high, most of all in the magnets Fe and FeSn, at 1.7 and 2.6 times the measured."}, "notes": ["BoltzTraP2 interpolated the bands from 264 irreducible k-points. The sums over the Fermi surface are at 300 K, without spin–orbit coupling. The plasma frequency is Drude's, unscreened. All electrons are taken to have one mean free path λ, which isn't calculated. Correlations that make electrons heavier are left out."], "caution": "The crystal's structure or ground state is in some doubt; see the notes after the results.", "structure": {"cell": {"a": 3.96, "c": 23.247}, "sites": [["Y", "6c", 0, 0, 0.2418], ["In", "3a", 0, 0, 0], ["Se", "3b", 0, 0, 0.5]], "relaxed_in": "r²SCAN+rVV10", "starting_structure": "a calculated one from the Alexandria database"}, "values": {"plasma_frequency_eV": 3.69, "rms_fermi_velocity_1e5_m_per_s": 5.73, "resistivity_times_mean_free_path_1e-16_ohm_m2": 21.4, "lowest_plasma_frequency_eV": 3.51, "highest_plasma_frequency_eV": 3.78, "resistivity_times_mean_free_path_along_best_axis_1e-16_ohm_m2": 21.1, "resistivity_times_mean_free_path_along_worst_axis_1e-16_ohm_m2": 22.0}, "ground_state": {"method": "r²SCAN+rVV10", "program": "dft", "energy_above_hull_meV_per_atom": 42, "magnetic_order": "none"}, "notes_on_the_results": {"notes": ["The plasma frequency is 3.78 eV in the ab plane and 3.51 along c, with a root mean square of 3.69. On their own k-mesh, these sums have 0.42 states per eV and atom at the Fermi level.", "The resistivity times λ is 21.1 × 10⁻¹⁶ Ω m² in the ab plane and 22.0 along c, with a harmonic mean of 21.4.", "The remaining notes are on the crystal's structure and ground state.", "The crystal lies 42 meV per atom above another structure of this formula, one from Alexandria in space group Cmcm."]}, "run_times": {"this_property": ["r²SCAN+rVV10 single point with band energies, 3 runs (4 atoms, 400 k-points): from 8 s (bands at 80 k-points) to 16 s (bands at 320 k-points) on 4 vCPUs (AMD EPYC), summing to 36 s.", "BoltzTraP2, band interpolation and Boltzmann transport, 2 runs (4 atoms, 3 bands): 4 s (80 irreducible k-points) and 5 s (264 irreducible k-points) on 4 vCPUs (AMD EPYC).", "Together these used 3.0 vCPU-minutes."]}}